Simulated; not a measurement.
{"formula": "AlPO4", "space_group": "P2_1", "property": "electronic permittivity and Born charges", "method": {"name": "HSE06 perturbation theory, with the ions held, on the structure from r²SCAN", "program": "dft", "known_error": "In our tests of HSE06 on 19 crystals without moments, the electronic permittivity was typically 2% from the measured one, and at worst 35% too low."}, "notes": ["The indices and the reflectance, at normal incidence, hold well below the gap and above the vibrations, and the polarisability is by Clausius and Mossotti's relation. A single permittivity is a mean over directions, and the single index and the reflectance follow from the mean electronic permittivity. The principal indices are listed lowest first, and the birefringence is their spread.", "Tensors have x along a and y in the plane of a and b, and a Born tensor is that of the atom at its site's listed position, with a row for each direction of the field. An element's sites are numbered in the structure's order.", "The structure's stability wasn't tested in HSE06.", "The remaining notes are on the crystal's structure and ground state.", "A real form can lie above another if it is made at high pressure or temperature. DFT can also misrank two forms, as r²SCAN puts rutile above anatase, and hcp Co above bcc.", "The gap in r²SCAN is typically 20 to 30% too narrow, by our tests."], "caution": "The crystal's structure or ground state is in some doubt; see the notes after the results.", "structure": {"cell": {"a": 5.091, "b": 8.316, "c": 4.984, "beta": 119.2}, "sites": [["Al", "2a", 0.1709, 0, 0.4251], ["P", "2a", 0.1738, 0.3741, 0.247], ["O", "2a", -0.0557, 0.3855, 0.9057], ["O", "2a", 0.0805, 0.482, 0.4346], ["O", "2a", 0.1923, 0.2005, 0.3494], ["O", "2a", 0.52, 0.9296, 0.7043]], "relaxed_in": "r²SCAN", "starting_structure": "a measured one from the Crystallography Open Database"}, "values": {"electronic_permittivity": 2.06, "refractive_index": 1.44, "principal_refractive_indices": [1.435, 1.436, 1.437], "birefringence": 0.003, "reflectance_below_the_gap": 0.032, "electronic_polarisability_Å3_per_formula_unit": 5.75, "electronic_permittivity_tensor": [[2.06, 0, 0], [0, 2.07, 0], [0, 0, 2.06]], "born_charges_e": [{"site": "Al", "mean": 2.89, "tensor": [[2.88, -0.05, 0.2], [0.19, 2.92, -0.22], [-0.21, 0.1, 2.87]]}, {"site": "P", "mean": 3.57, "tensor": [[3.52, -0.08, -0.2], [0.12, 3.62, -0.3], [0.23, 0.12, 3.57]]}, {"site": "O1", "mean": -1.6, "tensor": [[-1.01, 0.02, -0.14], [0.02, -1.17, 0.44], [-0.16, 0.42, -2.62]]}, {"site": "O2", "mean": -1.61, "tensor": [[-2.07, 0.5, 0.64], [0.52, -1.33, -0.34], [0.66, -0.35, -1.42]]}, {"site": "O3", "mean": -1.66, "tensor": [[-1.02, -0.16, 0.05], [-0.26, -2.88, 0.5], [0.04, 0.33, -1.09]]}, {"site": "O4", "mean": -1.59, "tensor": [[-2.31, 0.47, -0.55], [0.48, -1.16, 0.2], [-0.56, 0.21, -1.32]]}]}, "measured": ["Measured on AlPO4 (P3221): electronic permittivity 2.32 (in the basal plane, optical value quoted from Weber's handbook).", "Measured on AlPO4 (berlinite, P3121): refractive index 1.524 (mean of ordinary and extraordinary indices, wavelength not clearly stated).", "Measured on AlPO4 (berlinite): refractive index 1.529 (at 589 nm, single tabulated index)."], "ground_state": {"method": "r²SCAN", "program": "dft", "energy_above_hull_meV_per_atom": 10, "magnetic_order": "none"}, "notes_on_the_results": {"notes": ["The remaining notes are on the crystal's structure and ground state.", "The crystal's relaxation moved far from the starting structure.", "The crystal lies 10 meV per atom above another structure of this formula, a measured one (COD 9010367) in space group P3_121."]}, "run_times": {"this_property": ["HSE06 single point (12 atoms, 18 k-points): 10 s on 16 vCPUs (AMD EPYC).", "HSE06 DFPT permittivity and Born charges with their ground state (12 atoms, 18 k-points, further k-points of its own for the field's response): 30 s on 16 vCPUs (AMD EPYC).", "Together these used 11 vCPU-minutes."]}}